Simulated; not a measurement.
{"step": "CH2NCHC(CH2)O* → CH2C(O)CHNCH* + H*", "face": "Cu(111)", "about": "Part of a network of reactions for the thermal atomic layer deposition of Cu on itself. The slab was cut from the crystal at rev-vdW-DF2's lattice (a = 3.608 Å), and is 6.2 Å thick, with its lowest 50% of atoms held. In rev-vdW-DF2's tests of this slab with Cl, CO and an adatom, a finer k-mesh than the energies' moved an energy of adsorption by up to 0.02 eV (1.4%), a wider cell (where the site was the same) by 0.03 eV (2.2%), and more held layers by 0.04 eV (3.0%), where the percentages are of those energies' mean size.", "method": "Plane-wave PAW DFT in our DFT code. rev-vdW-DF2 made the structures and vibrations, from starts that learned potentials proposed, and r²SCAN+rVV10, optB88-vdW and RPBE are single points on those structures. optB88-vdW is close kin to rev-vdW-DF2, so their agreement shows little, and RPBE has no dispersion, so it binds large fragments too weakly. A star marks what is adsorbed. Each fragment is alone in its cell on a clean face, where a film that grows is crowded and rough. Energies are electronic, with no zero-point energy unless they say so. The slab is Cu64, with its lowest 32 atoms held, in a cell of 0.90 nm² by 22.5 Å, with a dipole correction. Its k-mesh is 2×2 shifted for structures and 4×4 shifted for energies, which are extrapolated from a Gaussian smearing of 0.2 eV. Each energy had a search for lower electronic states. rev-vdW-DF2's also tested for a magnet, and the other methods have spin only where it found one. Wavenumbers are with the slab held still, so by the reduced mass the stretch of a bond to one of its atoms is too low, by up to about half where that atom is much the lighter. Reactants and products are each at their lowest found, and apart, from runs that aren't among those timed here. Atoms count as bonded within 1.22 times the sum of their covalent radii plus 0.1 Å, and hollows of different stacking aren't told apart.", "search": "The learned potential PET-MAD began 18 scans and 40 guesses with the bonds half made, and refined the lowest, which it also tried at 24 other places. Another learned potential climbed from 32 copies of the lowest tops. DFT tried 4 of the lowest paths, and a lower one may exist. Moves between sites and conformers are taken to be faster than the step. One calculator jumped between all these structures, which is the likely cause of any warning on its trajectory's energy.", "known_errors": ["Against 15 barriers of small molecules on Ru, Rh, Ir and NiAl, derived from measurements (three are those of functionals that match molecular beams, one of them RPBE), the mean absolute error was 0.41 eV (46% of the mean size) in rev-vdW-DF2, 0.50 (55%) in r²SCAN+rVV10, 0.35 (39%) in optB88-vdW and 0.16 (18%) in RPBE. On average rev-vdW-DF2 put the 7 from the gas 0.56 eV (77%) too low, the 5 splittings on the surface 0.29 eV (31%) too low and the 3 recombinations 0.28 eV (22%) too high. In rev-vdW-DF2, 29 differences between them of over 0.2 eV (0.87 on average) were 58% off, and 86% had the right sign. So rev-vdW-DF2 missed our pass mark (0.2 eV and 25%, with differences under 50% off and 85% right in sign). RPBE met it. Trends between faces are barely tested. No measured case had a halogen, a precursor or a large ligand, or was on Mo or a silicide.", "A random 162 steps were searched again on PET-MAD alone, about three times as hard and from another seed. In rev-vdW-DF2 its top was over 0.1 eV lower (about 14% of a typical barrier) in 24, and that much higher in 11. Only 10 of the lower ones were converged saddles that lead to the products, and those were at most 0.5 eV lower.", "As a test of the program alone, VASP made r²SCAN+rVV10 single points on the same structures for 1099 steps of smaller fragments without spin. Its barriers differed from our DFT code's by a mean 0.004 eV (0.6% of their mean size), and by at most 0.03."], "outcome": "The top is a saddle that was converged on DFT's forces, with a negative curvature along its mode. DFT relaxations from its two sides gave the structures before and after it. Those could stop at 0.05 eV/Å, so either may be a shelf and no true minimum.", "top_above_the_reactants_eV": {"rev-vdW-DF2": 1.33, "r²SCAN+rVV10": 1.37, "optB88-vdW": 1.38, "RPBE": 1.32, "range": "0.06 eV, 4% of their mean size (0.05 eV without RPBE)"}, "reaction_energy_eV": {"rev-vdW-DF2": 0.75, "r²SCAN+rVV10": 0.72, "optB88-vdW": 0.78, "RPBE": 0.74, "range": "0.06 eV, 8% of their mean size (0.06 eV without RPBE)", "signs": "agree"}, "rates": {"about": "By transition-state theory, at kT/h over the highest in free energy of the top and the two sides, with no tunnelling, diffusion or count of equivalent paths. Where two fragments meet, a constant is per site, and is to be multiplied by both coverages. The adsorbate's atoms vibrate harmonically on a rigid slab, with imaginary modes and those under 50 cm⁻¹ raised to that, which understates the entropy of what is loosely bound.", "°C": [200, 300, 400], "forward": {"rev-vdW-DF2_zero_point_change_to_the_top_eV": -0.19, "rev-vdW-DF2_prefactor_over_the_top_at_300_°C_per_s": "1.3e+13", "log10_rate_constant_per_s": {"rev-vdW-DF2": [0.8, 3.1, 4.6], "r²SCAN+rVV10": [0.5, 2.8, 4.4], "optB88-vdW": [0.3, 2.6, 4.3], "RPBE": [0.9, 3.1, 4.7], "range": [0.6, 0.5, 0.4], "range_without_RPBE": [0.5, 0.5, 0.3]}}, "backward": {"rev-vdW-DF2_zero_point_change_to_the_top_eV": -0.05, "rev-vdW-DF2_prefactor_over_the_top_at_300_°C_per_s": "6.9e+12", "log10_rate_constant_per_s": {"rev-vdW-DF2": [7.1, 8.2, 8.9], "r²SCAN+rVV10": [6.4, 7.6, 8.4], "optB88-vdW": [6.9, 8.0, 8.7], "RPBE": [7.0, 8.1, 8.8], "range": [0.7, 0.6, 0.5], "range_without_RPBE": [0.7, 0.6, 0.5]}}}, "in_rev-vdW-DF2": {"apart": {"CH2NCHC(CH2)O*": "C to 1 Cu (×3); N to 1 Cu; O to 1 Cu", "CH2C(O)CHNCH*": "C to 1 Cu (×4); O to 1 Cu", "H*": "H to 3 Cu"}, "along_the_path": {"before": {"eV_against_the_top_on_the_structures_mesh": -1.08, "parting_C1–H3_Å": 1.09, "bonded": "C to 1 Cu (×3); N to 1 Cu; O to 1 Cu"}, "top": {"eV_against_the_top_on_the_structures_mesh": 0.0, "parting_C1–H3_Å": 1.62, "bonded": "C to 1 Cu (×4); H to 2 Cu; O to 1 Cu"}, "after": {"eV_against_the_top_on_the_structures_mesh": -0.2, "parting_C1–H3_Å": 2.82, "bonded": "C to 2 Cu; H to 2 Cu; C to 1 Cu (×2); O to 1 Cu"}}, "at_the_top": {"bonds_to_the_slab_Å": {"C1–Cu(s)": [2.06], "H3–Cu(s)": [1.69, 1.81], "C5–Cu(s)": [2.26], "C7–Cu(s)": [2.25], "C8–Cu(s)": [2.12], "O11–Cu(s)": [2.06]}, "own_bonds_Å": {"C1–N4": 1.26, "N4–C5": 1.36, "C5–C7": 1.48, "C7–C8": 1.43, "C7–O11": 1.31}, "bader_charge_e": -0.86, "bader_charges_e": {"C1": 0.55, "N4": -1.22, "C5": 0.35, "C7": 0.65, "C8": -0.18, "O11": -1.11}, "work_function_eV": {"clean": 5.02, "with_it": 4.59}, "d_band_centre_of_the_bonded_atoms_when_clean_eV": -2.44, "largest_move_of_a_slab_atom_Å": 0.17, "wavenumbers_cm-1": "699i 62 107 116 202 223 250 276 290 365 426 455 594 635 680 707 769 823 833 887 973 1079 1112 1170 1199 1285 1366 1414 1619 3014 3020 3022 3107", "structure_Å": "C1 0.00 0.00 2.14; H2 0.87 0.17 2.79; H3 0.47 -1.15 1.10; N4 -1.16 -0.08 2.64; C5 -2.38 -0.50 2.22; H6 -3.22 0.05 2.66; C7 -2.64 -1.95 2.03; C8 -3.98 -2.42 2.12; H9 -4.09 -3.49 2.33; H10 -4.74 -1.78 2.56; O11 -1.65 -2.77 1.78; Cu(s) 0.32 0.21 0.12; Cu(s) 1.59 -2.05 0.00; Cu(s) -2.36 0.17 0.06; Cu(s) -3.71 -2.01 0.05; Cu(s) -0.90 -2.09 -0.01"}}, "run_times": ["a search for a fragment's poses with the learned potential PET-MAD (75 atoms): 657 s on 16 vCPUs (AMD EPYC).", "a search for a step's saddles with the learned potential PET-MAD (75 atoms): 758 s on 16 vCPUs (Intel Xeon).", "rev-vdW-DF2 search for a saddle and its ends in our DFT code, with the learned potential PET-MAD choosing the steps, 2 runs (75 atoms): 526 to 862 s each on 16 vCPUs (AMD EPYC).", "rev-vdW-DF2 relaxation of a slab in our DFT code (64 atoms): 33 s on 16 vCPUs (AMD EPYC).", "rev-vdW-DF2 single point on a slab in our DFT code, with a search for lower electronic states, 3 runs (64 to 75 atoms): 61 to 384 s each on 16 vCPUs (AMD EPYC, Intel Xeon).", "r²SCAN+rVV10 single point on a slab in our DFT code, with a search for lower electronic states, 2 runs (64 to 75 atoms): 156 to 211 s each on 16 vCPUs (AMD EPYC).", "optB88-vdW single point on a slab in our DFT code, with a search for lower electronic states, 2 runs (64 to 75 atoms): 51 to 55 s each on 16 vCPUs (AMD EPYC).", "RPBE single point on a slab in our DFT code, with a search for lower electronic states, 2 runs (64 to 75 atoms): 42 to 56 s each on 16 vCPUs (AMD EPYC).", "searches for saddles and their ends with a learned potential, and not DFT (75 atoms): 21 s on one shared H100.", "rev-vdW-DF2 force constants of an adsorbate by finite differences in our DFT code, 2 runs (75 atoms): 416 to 1,074 s each on 16 vCPUs (AMD EPYC, Intel Xeon)."]}